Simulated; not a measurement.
{"formula": "TiPd5Ge", "space_group": "P4/mmm", "property": "electron–phonon coupling and superconductivity", "method": {"name": "Harmonic phonons and their coupling to the electrons by linear response in r²SCAN, without spin–orbit coupling, and then the isotropic Eliashberg equations, with an assumed μ* of 0.13, the conventional value (arXiv:cond-mat/9604124), which we take at the phonons' root mean square energy", "program": "dft", "known_error": "In our tests on 39 superconductors it gave 0.3 to 5.5 times the measured transition temperature, and typically 1.3 times, on 20 its λ was typically 1.5 times the value inferred from experiment, and a few metals that hardly superconduct, or don't, got transitions of up to 12 K."}, "notes": ["The mesh of phonons stands for a supercell 12 Å wide. The electrons' smearing of 0.4 eV, with which the phonons were calculated, can hide a weak charge-density wave. For the sums over the Fermi surface, the phonons and their coupling were interpolated onto a much denser mesh.", "A transition temperature of zero means that none was found down to 0.1 K."], "caution": "Some of these results are doubtful; see the notes after them.", "structure": {"cell": {"a": 3.955, "c": 6.892}, "sites": [["Ti", "1a", 0, 0, 0], ["Pd", "1c", 0.5, 0.5, 0], ["Pd", "4i", 0, 0.5, 0.2764], ["Ge", "1d", 0.5, 0.5, 0.5]], "relaxed_in": "r²SCAN", "starting_structure": "a calculated one, made by putting other elements into a structure from the Materials Project or the Crystallography Open Database and relaxing it with the learned potential PET-OMat"}, "values": {"electron_phonon_coupling_lambda": 0.13, "lambda_by_the_element_that_moves": {"Ti": 0.02, "Pd": 0.09, "Ge": 0.02}, "three_lowest_branches_share_of_lambda_percent": 22, "most_strongly_coupled_share_of_the_zone_that_gives_half_of_lambda_percent": 36, "superconducting_temperature_K": 0.0, "superconducting_temperature_at_other_mu_star_K": {"0.10": 0, "0.16": 0}, "superconducting_temperature_anisotropic_K": 0.0, "sommerfeld_coefficient_with_phonon_enhancement_mJ_per_K2_per_mol_of_formula_units": 5.8, "states_of_both_spins_at_fermi_level_per_eV_per_atom": 0.31, "plasma_energy_eV": 2.7, "root_mean_square_fermi_speed_1e6_m_per_s": 0.37, "coupling_weighted_logarithmic_mean_phonon_energy_meV": 17, "coupling_weighted_root_mean_square_phonon_energy_meV": 19, "lambda_times_mean_square_phonon_energy_meV2": 49, "phonon_energy_below_which_half_of_lambda_lies_meV": 18, "highest_phonon_energy_meV": 34}, "ground_state": {"method": "r²SCAN", "program": "dft", "energy_above_hull_meV_per_atom": 0, "magnetic_order": "none"}, "notes_on_the_results": {"notes": ["With an eighth of the points on the mesh for the Fermi surface, λ comes out within 1%. The full mesh's density of states is within 3% of the converged one. The phonons' own mesh wasn't refined. At q = (0.5, 0, 0), q = (0.5, 0, 0.5), q = (0.5, 0.5, 0) and q = (0.5, 0.5, 0.5) in the reciprocal axes of the cell that is given, where a distortion would double the primitive cell, the phonons are merely interpolated, so an instability there could be missed."]}, "run_times": {"this_property": ["r²SCAN single point, 2 runs (7 atoms): 7 s (96 k-points) and 9 s (810 k-points) on 4 vCPUs (Intel Xeon).", "r²SCAN relaxation (7 atoms, 384 k-points, 2 steps): 11 s on 4 vCPUs (Intel Xeon).", "r²SCAN DFPT electron–phonon coupling with its ground state, Boltzmann resistivity and Eliashberg equations (7 atoms, 486 k-points, 18-point q-mesh, 9,216-point fine k- and q-mesh): 7.3 min on 60 vCPUs (Intel Xeon).", "Together these used 7.4 vCPU-hours."]}}